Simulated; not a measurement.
{"formula": "Rb2Cr2US6", "space_group": "C2/m", "property": "electric field gradients and quadrupole couplings", "method": {"name": "r²SCAN+rVV10", "program": "dft", "known_error": "In our tests on 74 crystals, none a known magnet or with a U, 83 quadrupole couplings lay typically 10% from the measured ones, but small ones can be far off, and in four salts with nearly degenerate d orbitals Fe's Mössbauer splittings were mostly 1.6 to 3 times too large."}, "notes": ["The gradients are for atoms at rest. Vzz is the tensor's principal value of largest size. A coupling is the size of eQVzz/h, for the isotope's tabulated quadrupole moment Q (Stone, IAEA, INDC(NDS)-0833, 2021). A site's number counts its element's sites in the structure's order.", "Spin–orbit coupling is left out, which can move the gradients at and beside U. In our tests it moved some heavy elements' by next to nothing, and Bi's in Bi₂Se₃ by over half.", "The gradients are those of the magnetic state, whose order, uneven filling of the orbitals or slight distortion can give a site a gradient or an asymmetry that the structure's symmetry forbids. Where it makes a site's atoms differ, the largest is given. An NQR line leaves out the hyperfine field of that order, which would split it.", "The remaining notes are on the crystal's structure and ground state.", "A partly filled 5f shell has several states in r²SCAN, and a calculation can end in one that is up to 0.1 eV per atom above the lowest, with another gap and another ranking of the magnetic orders.", "The ground state's moments on uranium are the spins alone, without the orbital moments that spin–orbit coupling brings. The real moments on uranium, and their order, may be quite different, or they may vanish.", "r²SCAN puts the filled 5f levels of uranium too high and the empty ones too low, so the real gap may be much wider than r²SCAN's.", "The ground state's two gaps alone don't show whether spin–orbit coupling has inverted the bands.", "r²SCAN+rVV10 can choose the wrong magnetic order, or give one to a crystal that really has none."], "caution": "Some of these results are doubtful; see the notes after them.", "values": {"sites": {"Rb": {"Vzz_1e21_V_per_m2": -8.42, "asymmetry": 0.13, "Vzz_axis": "at 37° to its shortest bond (to S)", "isotope": "87Rb", "quadrupole_coupling_size_MHz": 27.2, "highest_NQR_line_MHz": 13.6}, "Cr": {"Vzz_1e21_V_per_m2": -0.71, "asymmetry": 0.59, "isotope": "53Cr", "quadrupole_coupling_size_MHz": 2.59, "highest_NQR_line_MHz": 1.37}, "U": {"Vzz_1e21_V_per_m2": null}, "S1": {"Vzz_1e21_V_per_m2": -5.5, "asymmetry": 0.48, "isotope": "33S", "quadrupole_coupling_size_MHz": 9.23, "highest_NQR_line_MHz": 4.79}, "S2": {"Vzz_1e21_V_per_m2": -5.99, "asymmetry": 0.43, "isotope": "33S", "quadrupole_coupling_size_MHz": 10.0, "highest_NQR_line_MHz": 5.17}}}, "structure": {"cell": {"a": 6.288, "b": 11.134, "c": 8.019, "beta": 104.55}, "sites": [["Rb", "4g", 0, 0.1612, 0], ["Cr", "4h", 0, 0.3335, 0.5], ["U", "2c", 0, 0, 0.5], ["S", "4i", 0.3066, 0, 0.3204], ["S", "8j", 0.2353, 0.1808, 0.6767]], "relaxed_in": "r²SCAN+rVV10", "starting_structure": "a calculated one from the Alexandria database"}, "ground_state": {"method": "r²SCAN+rVV10", "program": "dft", "energy_above_hull_meV_per_atom": 25, "magnetic_order": "ferromagnetic", "kind_of_order_is_decided_in_this_method": false}, "notes_on_the_results": {"notes": ["In 10²¹ V/m², Vzz comes out as +10.9 (asymmetry 0.86) at U. That isn't given as a value, since the f shell may be partly filled, and this calculation can't be relied on for which of its orbitals are filled.", "Where the asymmetry is near 1, Vzz's sign and axis say little.", "The remaining notes are on the crystal's structure and ground state.", "The magnetic order is undecided, since the lowest states are too close to rank with confidence."]}, "run_times": {"this_property": ["r²SCAN+rVV10 single point with electric field gradients (11 atoms, 160 k-points, spin-polarised): 50 s on 16 vCPUs (AMD EPYC)."]}}